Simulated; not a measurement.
{"formula": "MgPt3O6", "space_group": "Cmmm", "property": "doping limits", "method": {"name": "r²SCAN supercells of the charged native defects, at one k-point, corrected for their size, and set against HSE06's band edges", "program": "VASP 6.6.1, with our DFT code for the band edges and the permittivity, and pydefect 0.10.1 for the correction", "known_error": "Where two crystals' limits differed by 0.75 eV or more, the one with the lower value had reached the higher measured carrier density in 26 of 26 p-type pairs, mostly against three oxides, and 36 of 47 n-type ones, and in wide gaps the limits can be too hopeful by 0.7 eV or more."}, "notes": ["A limit is the Fermi level at which the first of these native defects costs nothing, and says nothing of whether a dopant dissolves or is shallow."], "caution": "The crystal's structure or ground state is in some doubt; see the notes after the results.", "values": {"host_band_gap_eV": 1.33, "p_type_limit_above_valence_band_eV": -1.02, "n_type_limit_below_conduction_band_eV": 0.79, "growth_for_these_limits": "the one that needs the least gas"}, "structure": {"cell": {"a": 7.094, "b": 9.909, "c": 3.187}, "sites": [["Mg", "2a", 0, 0, 0], ["Pt", "2b", 0.5, 0, 0], ["Pt", "4f", 0.25, 0.25, 0.5], ["O", "4j", 0, 0.1482, 0.5], ["O", "8p", 0.2129, 0.3727, 0]], "relaxed_in": "r²SCAN", "starting_structure": "a calculated one from the Materials Project"}, "ground_state": {"method": "r²SCAN", "program": "our DFT code", "energy_above_hull_meV_per_atom": 0, "magnetic_order": "none"}, "notes_on_the_results": {"notes": ["The limits are from vacancies of Mg, Pt and O; the vacancy of a whole PtO₄ group; interstitial Mg, Pt and O; the antisites Mg on Pt, Mg on O, Pt on Mg, Pt on O, O on Mg and O on Pt. Net charges are in brackets, with any spin. The elements' usual charges are no guide here, so each is taken with its electrons paired at growing charges of both signs, up to one that is too great for it, and beyond 4 only as far as its ions' full charges lead. One that involves only Mg keeps its usual charge, though. Unpaired electrons are tried where one of those states has a level for them. A listed state needn't be the defect's stable one anywhere in the gap, and at a high charge may include carriers that the host traps beside it. A defect that rebuilds its bonds in a way that wasn't calculated may cost less, which would make a limit too hopeful. No group was calculated as an interstitial. The supercell has 80 atoms, and its images lie 9.5 Å apart. There, at one k-point, VASP relaxed 173 defect structures with PBEsol, and then, with r²SCAN, each defect's best at each charge that it held. A relaxation stops, often at its first step in the second functional, once it is predicted to gain under 4 meV more in the first or 8 meV in the second, and that gain is counted. One that runs out of steps may have up to 50 meV left. The size correction (after Kumagai and Oba) uses a static permittivity of 12.2 to 18.6 by axis.", "Aligned by the mean electrostatic potential, HSE06's valence-band top lies 0.43 eV below r²SCAN's, and its conduction-band bottom 0.41 eV above r²SCAN's, whose gap is 0.49 eV with the supercell's settings. These values leave out spin–orbit coupling, which narrows the ground state's gap by 0.04 eV. The chemical potentials are bounded by the crystal's competing phases, calculated in our DFT code with r²SCAN at 0 K, and by O₂ at 1000 K and 1 bar, with free energies from CODATA and the NIST-JANAF tables. Any lower form of its own formula is ignored.", "p-type limit: −1.02 eV, counted from the valence-band top into the gap, and so inside the band. Only with the Fermi level there would Pt on Mg (2+) cost nothing. This is with chemical potentials, counted from the elements at 0 K, of −4.88 eV for Mg, 0.00 eV for Pt and −1.08 eV for O, in equilibrium with elemental Pt and solid Mg₆PtO₈ from our own calculations. By these energies the crystal can't form from O₂ at 1000 K and 1 bar (−1.10 eV for O), so the growth that needs the least of that gas is taken, whether or not it is the best. For p-type doping it is usually the worst.", "In that growth, with the Fermi level at the valence-band top, the formation energies, in the order in which the donors would pin it, are 2.04 eV for Pt on Mg (2+), 1.44 eV for Pt on Mg (+, spin 1/2), 3.54 eV for interstitial O (2+), 3.93 eV for interstitial Mg (2+), 5.81 eV for Mg on O (2+), 5.88 eV for Pt on O (2+), 3.17 eV for interstitial O (+, spin 1/2), 8.53 eV for interstitial Pt (2+, spin 1), 4.96 eV for interstitial Mg (+, spin 1/2), 5.42 eV for Pt on O (+, spin 1/2), 5.69 eV for O on Mg (+, spin 3/2), 5.71 eV for Mg on O (+, spin 1/2) and 7.75 eV for interstitial Pt (+, spin 1/2). Pt on Mg (2+) has 8 O at 2.07 to 2.52 Å, where Mg had 8 O at 2.17 to 2.40 Å.", "n-type limit: 0.79 eV, counted from the conduction-band bottom into the gap. With the Fermi level there, Mg on Pt (2−) costs nothing. This is in the same growth.", "In that growth, with the Fermi level at the conduction-band bottom, the formation energies, in the order in which the acceptors would pin it, are −1.58 eV for Mg on Pt (2−), 0.04 eV for the Pt vacancy (2−), 0.11 eV for the Mg vacancy (2−), 1.01 eV for the Pt vacancy (4−), 1.53 eV for the Pt vacancy (3−, spin 1/2), 0.51 eV for the O vacancy (−, spin 1/2), 1.12 eV for the O vacancy (2−), 2.83 eV for the PtO₄ vacancy (4−, spin 1), 4.49 eV for O on Pt (4−), 3.91 eV for O on Pt (3−, spin 1/2), 3.11 eV for O on Mg (2−), 3.23 eV for the PtO₄ vacancy (2−), 3.60 eV for O on Pt (2−), 3.64 eV for interstitial O (2−), 6.62 eV for interstitial Pt (3−, spin 1/2), 6.25 eV for interstitial Pt (2−), 6.42 eV for Mg on O (2−), 6.77 eV for Pt on O (2−), 3.90 eV for O on Mg (−, spin 1/2), 3.94 eV for O on Pt (−, spin 1/2), 4.34 eV for interstitial O (−, spin 3/2), 6.15 eV for Mg on O (−, spin 1/2), 6.42 eV for Pt on O (−, spin 1/2) and 6.70 eV for interstitial Pt (−, spin 1/2). Mg on Pt (2−) has 6 O at 2.05 to 2.10 Å, where Pt had 6 O at 2.03 Å.", "The Pt vacancy (2+), the Pt vacancy (+), the O vacancy (2+), the O vacancy (+), the PtO₄ vacancy (2+), the PtO₄ vacancy (+), interstitial Pt (4+), interstitial Pt (3+), interstitial O (4+), interstitial O (3+), Mg on Pt (2+), Mg on Pt (+), Mg on O (4+), Mg on O (3+), Pt on Mg (4+), Pt on Mg (3+), Pt on O (4+), Pt on O (3+), O on Mg (2+), O on Mg (4+), O on Mg (3+), O on Pt (2+), O on Pt (+), the Mg vacancy (−), the Pt vacancy (−) and the PtO₄ vacancy (−) are left out, since each doesn't hold that charge here, and takes electrons from the valence band or from distant atoms. The O vacancy (4−), the O vacancy (3−), the PtO₄ vacancy (3−), interstitial Pt (4−), interstitial O (4−), interstitial O (3−), Mg on Pt (4−), Mg on Pt (3−), Mg on O (4−), Mg on O (3−), Pt on Mg (2−), Pt on Mg (−), Pt on O (4−), Pt on O (3−), O on Mg (4−), O on Mg (3−), O on Pt (6−) and O on Pt (5−) are left out, since each doesn't hold that charge here, and gives electrons to the conduction band or to distant atoms. A hole or an electron in a wide orbital that is made of a band's own states is taken to move with that band's edge from r²SCAN to HSE06. The formation energies above include that change, which is 0.41 eV for interstitial Mg (+, spin 1/2), 0.87 eV for interstitial Pt (2+, spin 1), 0.43 eV for interstitial Pt (+, spin 1/2), 0.87 eV for interstitial O (2+), 0.41 eV for interstitial O (+, spin 1/2), 0.82 eV for the O vacancy (2−), 0.41 eV for the PtO₄ vacancy (4−, spin 1), 0.41 eV for interstitial Pt (3−, spin 1/2), 1.23 eV for interstitial O (−, spin 3/2), 0.82 eV for Mg on O (2−), 0.41 eV for Mg on O (−, spin 1/2) and 0.82 eV for Pt on O (2−). Far inside a band, a charge state that wasn't calculated can form first, so the true limit may lie less far inside.", "The remaining notes are on the crystal's structure and ground state.", "In our tests on compounds of Rh, Ir, Pd, Pt or Au with oxygen or a halogen, so narrow a gap in r²SCAN was typically 45 to 65% narrower than HSE06's, which may itself be too wide."]}, "run_times": {"this_property": ["Our DFT code, r²SCAN single point (10 atoms, 105 k-points): 5 s on 4 vCPUs (Intel Xeon).", "Our DFT code, HSE06 single point with band energies (10 atoms, 150 k-points, bands at 5 k-points): 49 s on 16 vCPUs (Intel Xeon).", "Our DFT code, r²SCAN single point with band energies (10 atoms, 150 k-points, bands at 4 k-points): 10 s on 4 vCPUs (Intel Xeon).", "Our DFT code, r²SCAN DFPT Γ-point phonons, permittivity and Born charges with their ground state (10 atoms, 336 k-points, 1,344-point k-mesh for the field's response in a reduced basis): 13 min on 16 vCPUs (Intel Xeon).", "pydefect, finite-size charge corrections, 219 runs: 2 to 4 s each on 4 vCPUs (AMD EPYC), summing to 8.0 min.", "Its runs, timed or not, include those on the perfect crystal, and any on an element, but not those behind its hull of competing phases."]}}